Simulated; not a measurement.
{"formula": "CdSe", "space_group": "P6_3mc", "property": "relaxed structure and ground state", "method": {"name": "vdW-DF3-opt2", "program": "VASP 6.6.1", "in_general": "The crystal is relaxed with density functional theory in VASP, a plane-wave PAW code, using vdW-DF3-opt2, a nonlocal van der Waals functional, with spin. DFT starts from a learned potential's guess (PET-MAD or PET-OMat) where that lies near the starting structure, and from the starting structure too where the guess goes far. A few collinear magnetic orders are tried wherever a moment survives, and the relaxation keeps the starting symmetry unless such an order lowers it. All this is at 0 K, for perfectly ordered crystals, without zero-point energy, spin–orbit coupling or a Hubbard U. VASP gives the energies, forces and stresses, and our own optimiser moves the atoms and the cell, with the stress corrected for the finite cutoff."}, "values": {"volume_Å3_per_atom": 28.83, "density_g_per_cm3": 5.51, "formation_energy_eV_per_atom": -0.559, "band_gap_eV": 0.41, "least_direct_gap_eV": 0.41, "magnetic_order": "none"}, "structure": {"cell": {"a": 4.334, "c": 7.088}, "sites": [["Cd", "2b", "1/3", "2/3", 0], ["Se", "2b", "1/3", "2/3", 0.3751]], "relaxed_in": "vdW-DF3-opt2", "starting_structure": "a measured one from the Crystallography Open Database", "before_relaxation": {"space_group": "P6_3mc", "cell": {"a": 4.299, "c": 7.01}, "sites": [["Cd", "2b", "1/3", "2/3", 0], ["Se", "2b", "1/3", "2/3", 0.3768]]}}, "measured": ["Measured at an unlisted temperature: a = 4.299 Å and c = 7.010 Å (Freeman et al., Acta Crystallographica A, 1977; COD 9016056). The relaxed volume is 2.8% larger. In the measured cell, the relaxed fractional coordinates put every atom within 0.01 Å of its measured place."], "notes_on_the_results": {"notes": ["Relaxed CdSe: space group P6_3mc, 4 atoms in the primitive cell, 28.83 Å³ per atom, 5.51 g/cm³", "Neighbours: Cd has 4 Se (3 at 2.65 and 1 at 2.66 Å) [CdSe₄ tetrahedron]. Se has 4 Cd (3 at 2.65 and 1 at 2.66 Å).", "Formation energy: −0.559 eV per atom, from hcp Cd (space group P6_3/mmc) and trigonal Se (space group P3_121).", "Magnetism: no moments survive from a start with parallel spins.", "Band gap (vdW-DF3-opt2): 0.41 eV, direct, at Γ."]}, "run_times": {"this_calculation": ["VASP, vdW-DF3-opt2 single point, 3 runs (4 atoms): from 21 s (75 k-points, spin-polarised, light settings) to 23 s (288 k-points) on 16 vCPUs (AMD EPYC), summing to 65 s.", "The learned potential PET-OMat, finite-difference Hessian to precondition DFT's relaxation (4 atoms): 9 s on 4 vCPUs (AMD EPYC).", "VASP, vdW-DF3-opt2 relaxation (4 atoms, 108 k-points, 3 steps): 38 s on 16 vCPUs (AMD EPYC).", "VASP, vdW-DF3-opt2 single point with band energies (4 atoms, 245 k-points, bands at 98 k-points): 28 s on 16 vCPUs (AMD EPYC).", "Together these used 36 vCPU-minutes."]}}